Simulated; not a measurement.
{"formula": "CuAuF4", "space_group": "P-1", "property": "band gap and magnetic moments under pressure", "method": {"name": "r²SCAN, from cells of slightly less and more volume with the shape and atoms relaxed, at 0 K", "program": "dft", "known_error": "In our tests of r²SCAN on nine mostly stiff crystals without moments, the gap's dE/d ln V was on average 1.0 eV from the measured one and its dE/dP 7 meV per GPa, though a soft crystal's error per GPa can be many times that, and those tests say nothing of a magnet's slopes."}, "notes": ["The slopes leave out spin–orbit coupling, which can change them.", "The remaining notes are on the crystal's structure and ground state.", "r²SCAN can choose the wrong magnetic order, or give one to a crystal that really has none."], "caution": "Some of these results are doubtful; see the notes after them.", "values": {"gap_slope_with_pressure_meV_per_GPa": 6.3, "gap_slope_with_log_volume_eV": -0.18, "least_direct_gap_slope_with_log_volume_eV": 0.39, "log_moment_slope_with_log_volume": 0.01, "hydrostatic_bulk_modulus_GPa": 28.5}, "structure": {"cell": {"a": 5.341, "b": 5.579, "c": 6.083, "alpha": 69.4, "beta": 81.3, "gamma": 87.87}, "sites": [["Cu", "1a", 0, 0, 0], ["Cu", "1e", 0.5, 0.5, 0], ["Au", "2i", 0.2351, 0.6216, 0.5415], ["F", "2i", 0.1774, 0.9488, 0.2601], ["F", "2i", 0.2434, 0.2724, 0.825], ["F", "2i", 0.2687, 0.4474, 0.2771], ["F", "2i", 0.2753, 0.7527, 0.8265]], "relaxed_in": "r²SCAN", "starting_structure": "a calculated one from the Alexandria database"}, "ground_state": {"method": "r²SCAN", "program": "dft", "energy_above_hull_meV_per_atom": 101, "band_gap_eV": 1.06, "band_gap_with_spin_orbit_eV": 0.97, "magnetic_order": "antiferromagnetic"}, "notes_on_the_results": {"notes": ["With 2% less and more volume (steps of 0.02 in ln V), and the shape and atoms relaxed, in the same magnetic order, the pressure changes by +0.62 and −0.52 GPa, which is a bulk modulus of 28.5 GPa. Each 1% of volume changes a by 0.54%, b by 0.48% and c by 0.04%, and the angles too.", "The r²SCAN gap changes by +3 meV when squeezed and by −5 meV when stretched, so dE/d ln V is −0.18 eV and dE/dP is 6.3 meV per GPa.", "The least direct gap changes by −8 meV when squeezed and by +7 meV when stretched, so its dE/d ln V is 0.39 eV and its dE/dP is −13.6 meV per GPa.", "The integral of the spin density's size, which is 0.30 μB per atom, changes by −0.06% when squeezed and by −0.01% when stretched, so d ln m/d ln V is 0.01.", "A slope of under 1 eV in the volume is within the method's error, so even its sign is unsure.", "The remaining notes are on the crystal's structure and ground state.", "The crystal's relaxation began in space group C2/c with 12 atoms in the primitive cell, and didn't keep that symmetry.", "Without a U, the gap in r²SCAN of a compound with moments on an open d shell can be several times too narrow."]}, "run_times": {"this_property": ["r²SCAN relaxation in a fixed cell, 11 runs (24 atoms, 120 k-points, spin-polarised): from 32 s (2 steps) to 74 s (6 steps) on 16 vCPUs (AMD EPYC), summing to 9.2 min.", "r²SCAN single point with band energies, 3 runs (24 atoms, 120 k-points, spin-polarised): from 33 s (bands at 77 k-points) to 43 s (bands at 74 k-points) on 16 vCPUs (AMD EPYC), summing to 1.9 min.", "Together these used 3.0 vCPU-hours."]}}